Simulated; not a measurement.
{"formula": "ZrCuSi2", "space_group": "P4/nmm", "property": "surface energy and work function", "of": {"face": "(1 0 2)", "termination": "CuSi, with Zr at 0.09 Å beneath it as cut"}, "method": {"name": "r²SCAN on a slab", "program": "dft", "known_error": "In our r²SCAN tests, work functions were 0.2 eV too low on average and up to 0.7 (37 faces of 16 crystals), and five elements' mean surface energies within 21% of measurement; compounds' are untested."}, "notes": ["The surface stress is rough: in our test on one face of a metal, it went from 0.8 to 1.9 N/m with the mesh and the thickness.", "The slab is bare and stoichiometric. A learned potential (PET-OMat) chose its cut and starting positions, from which r²SCAN relaxed it. A reconstruction may have been missed, and no other thickness was tried."], "structure": {"origin_choice": 2, "cell": {"a": 3.686, "c": 9.111}, "sites": [["Zr", "2c", 0.25, 0.25, 0.2652], ["Cu", "2a", 0.75, 0.25, 0], ["Si", "2b", 0.75, 0.25, 0.5], ["Si", "2c", 0.25, 0.25, 0.8342]], "relaxed_in": "r²SCAN", "starting_structure": "a calculated one from the Materials Project", "slab": {"atoms": 32, "thickness_A": 11.5, "surface_cell": {"a": 3.69, "b": 11.72, "gamma": 90.0}}}, "values": {"surface_energy_J_per_m2": 1.72, "work_function_eV": 4.38, "tensile_surface_stress_averaged_over_directions_N_per_m": 0.2, "outer_atoms_move_out_from_slab_middle_A": {"Cu": -0.06, "Si": -0.21}}, "ground_state": {"method": "r²SCAN", "program": "dft", "energy_above_hull_meV_per_atom": 23, "magnetic_order": "none"}, "notes_on_the_results": {"notes": ["The cut breaks 13.9 Zr–Cu (3.04 Å), 13.9 Zr–Si (2.76 to 2.82 Å), 4.6 Cu–Cu (2.61 Å), 4.6 Cu–Si (2.38 Å) and 4.6 Si–Si (2.61 Å) bonds per nm², for the two new faces together."]}, "run_times": {"this_property": ["The learned potential PET-OMat, first guess at the structure, which DFT may not use (8 atoms): 9 s on 4 vCPUs (AMD EPYC).", "The learned potential PET-OMat, screening and relaxations of candidate slabs, 4 runs (at most 112 atoms): from 29 s (1 face) to 3.6 min (12 faces) on 16 vCPUs (AMD EPYC), summing to 5.6 min.", "r²SCAN relaxation in a fixed cell, 3 runs (cell with vacuum): from 17 s (16 atoms, 100 k-points, 5 steps) to 66 s (32 atoms, 40 k-points, 6 steps) on 16 vCPUs (AMD EPYC), summing to 2.0 min.", "r²SCAN single point, 2 runs (cell with vacuum): 30 s (24 atoms, 90 k-points) and 39 s (32 atoms, 75 k-points) on 16 vCPUs (AMD EPYC).", "r²SCAN single point, 4 runs: from 23 s (8 atoms, 1,800 k-points) to 70 s (8 atoms, 1,725 k-points) on 4 vCPUs (AMD EPYC), summing to 3.3 min.", "Together these used 2.6 vCPU-hours.", "These runs were for 3 cuts of its faces together."]}}